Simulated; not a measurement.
{"material": "amorphous Ge₃₈Se₆₂", "family": "chalcogenide glasses", "design": {"Ge": 38, "As": 0, "Sb": 0, "Si": 0, "Ga": 0, "chalcogens": {"Se": 100}}, "nominal_atomic_percent": {"Ge": 38, "Se": 62.0}, "method": "A learned potential (a NEP fitted to r²SCAN-D3) cooled 16 melts of about 400 atoms from 1400 K at 0.5 K/ps in LAMMPS. The melts were cooled under 0.1 GPa, which was then released. The densities and neighbours are the potential's, at 300 K, over the 16 that stayed amorphous. The mean coordination counts an atom's neighbours, which lie within 1.18 times the sum of the covalent radii. The neighbours are counted in the same way. The rest are means over small cells, which the potential quenched faster. r²SCAN-D3 in the DFT code relaxed the atoms without spin, in a cell whose volume the potential had set, and HSE06 was run on the result. A gap lies between a cell's highest filled and lowest empty levels at Γ. The gap without tail states leaves about four orbitals per hundred atoms out of each band. The formation energy is from the elements' crystals, with no correction. The quench is many orders of magnitude faster than any real melt's, and the glass has no hydrogen or pores, so a deposited film may be denser or lighter. This composition may crystallise or unmix when it is really melted. In tests r²SCAN-D3 lowered the potential's resting cells by 20 to 75 meV/atom, so the potential's structures are approximate.", "check_against_measurements": {"summary": "This method's density was compared with 44 bulk chalcogenide glasses. It was 5% low on average and 12% low at worst, and a change between any two was off by 4.4% (root mean square). Between like glasses of one series it did no better than keeping the volume of an atom constant. The error follows the composition, for a reason that is unchecked. Ge–As–Se glasses with at most 25% Ge and at least 60% Se were 6 to 10% too light and GeS₂ 12%, while selenides with 33 to 40% Ge were within 2%, glasses with Ga within about 3%, and tellurides 0 to 5% too light. The number density is the same quantity over the known mean mass, so it has the same errors. No deposited film was compared, and nor was any gap, formation energy or coordination number.", "properties": {"density": {"bar": "met", "least_change_taken_as_resolved": "13%"}, "number density": {"bar": "met", "least_change_taken_as_resolved": "13%"}}}, "density_g_per_cm3": {"mean": 4.279, "standard_error": 0.01}, "atoms_per_nm3": {"mean": 33.661, "standard_error": 0.083}, "mean_coordination": {"mean": 2.768, "standard_error": 0.004}, "formation_energy_ev_per_atom": {"mean": -0.183, "standard_error": 0.004}, "r2scan_gap_ev": {"mean": 0.973, "standard_error": 0.059}, "r2scan_gap_without_tail_states_ev": {"mean": 1.587, "standard_error": 0.047}, "hse06_gap_ev": {"mean": 1.374, "standard_error": 0.076}, "hse06_gap_without_tail_states_ev": {"mean": 2.07, "standard_error": 0.052}, "each_glass_density_g_per_cm3": [4.256, 4.218, 4.281, 4.287, 4.226, 4.327, 4.362, 4.323, 4.262, 4.254, 4.286, 4.279, 4.27, 4.341, 4.278, 4.221], "neighbours": {"Ge": {"Ge": {"number": 0.186, "distance_angstrom": 2.569}, "Se": {"number": 3.548, "distance_angstrom": 2.437}}, "Se": {"Ge": {"number": 2.174, "distance_angstrom": 2.437}, "Se": {"number": 0.002, "distance_angstrom": 2.387}}}, "small_cells": {"asked": 6, "relaxed": 6, "with_hse06": 6, "whose_relaxation_ended_early": 0, "with_crystalline_order": 0}, "run_times": ["a learned potential's quench at 0.5 K/ps in LAMMPS, 4 melts to a run, 4 runs (400 atoms): 5,133 to 6,353 s each on 4 vCPUs (AMD EPYC).", "a learned potential's quench of 6 small cells in LAMMPS (79 atoms): 232 s on 4 vCPUs (AMD EPYC).", "r²SCAN-D3 relaxation, 6 runs (79 atoms): 91 to 579 s each on 16 vCPUs (AMD EPYC, Intel Xeon).", "r²SCAN-D3 single point, 6 runs (79 atoms): 8 to 23 s each on 16 vCPUs (AMD EPYC, Intel Xeon).", "HSE06 single point, 6 runs (79 atoms): 25 to 39 s each on 16 vCPUs (AMD EPYC, Intel Xeon)."]}